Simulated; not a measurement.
{"formula": "LiNi(SO4)F", "space_group": "P-1", "property": "infrared spectrum", "method": {"name": "r²SCAN+U (U = 2.4 eV on Ni), from the harmonic vibrations at Γ and the Born charges, with those charges from Berry phases, and with the electronic permittivity in HSE06", "program": "dft", "known_error": "In our tests of r²SCAN on 200 measured infrared and Raman lines of 41 crystals, half of the frequencies were within 1.6% and nine in ten within 7%, soft ones worst, but no intensity was compared with a measurement; none of those tests was on a magnet."}, "notes": ["In our tests HSE06's electronic permittivity was 5% below the measured one in MnO, and 7 to 25% below PBEsol+U's in four oxides.", "By symmetry, the optical modes are 21Ag, seen in Raman spectra alone; and 24Au, seen in infrared spectra alone.", "Only a few kinds of bond are examined in naming a mode's motion, so it may also stretch others.", "The lines are at their harmonic, transverse frequencies. Stability away from Γ wasn't calculated. Intensities are areas, averaged over directions and for a mole of the formula as it's written. A relative one has the largest as 100, and is null where symmetry forbids the line. Only the main shares of the kinetic energy are given.", "The remaining notes are on the crystal's structure and ground state.", "In our tests on oxides of divalent Mn or Ni, the gap in r²SCAN with a U was mostly too narrow, by up to 1.8 eV.", "r²SCAN+U can choose the wrong magnetic order, or give one to a crystal that really has none."], "caution": "Some of these results are doubtful; see the notes after them.", "values": {"infrared_active_lines": 24, "strongest_line_cm-1": 1144, "its_intensity_km_per_mol": 964, "total_intensity_km_per_mol": 4279, "highest_polar_longitudinal_frequency_cm-1": 1245, "lines": [{"frequency_cm-1": 82, "symmetry": "Ag", "relative_intensity": null, "raman_active": true, "kinetic_energy": "O 74%"}, {"frequency_cm-1": 95, "symmetry": "Au", "relative_intensity": 3, "raman_active": false, "kinetic_energy": "O 65%, Ni 21%", "motion": "turns SO₄ groups"}, {"frequency_cm-1": 133, "symmetry": "Ag", "relative_intensity": null, "raman_active": true, "kinetic_energy": "O 60%, S 20%", "motion": "shifts SO₄ groups"}, {"frequency_cm-1": 140, "symmetry": "Au", "relative_intensity": 0, "raman_active": false, "kinetic_energy": "O 50%, Ni 38%"}, {"frequency_cm-1": 163, "symmetry": "Ag", "relative_intensity": null, "raman_active": true, "kinetic_energy": "O 84%", "motion": "turns SO₄ groups"}, {"frequency_cm-1": 174, "symmetry": "Au", "relative_intensity": 2, "raman_active": false, "kinetic_energy": "Ni 48%, O 43%"}, {"frequency_cm-1": 190, "symmetry": "Au", "relative_intensity": 2, "raman_active": false, "kinetic_energy": "Ni 56%, O 18%"}, {"frequency_cm-1": 205, "symmetry": "Au", "relative_intensity": 9, "raman_active": false, "kinetic_energy": "Ni 48%, O 19%, Li 15%"}, {"frequency_cm-1": 208, "symmetry": "Ag", "relative_intensity": null, "raman_active": true, "kinetic_energy": "O 53%, F 18%, S 16%"}, {"frequency_cm-1": 217, "symmetry": "Au", "relative_intensity": 17, "raman_active": false, "kinetic_energy": "Ni 52%, O 27%"}, {"frequency_cm-1": 219, "symmetry": "Ag", "relative_intensity": null, "raman_active": true, "kinetic_energy": "F 41%, O 40%"}, {"frequency_cm-1": 226, "symmetry": "Ag", "relative_intensity": null, "raman_active": true, "kinetic_energy": "Li 49%, O 36%"}, {"frequency_cm-1": 228, "symmetry": "Au", "relative_intensity": 6, "raman_active": false, "kinetic_energy": "F 62%, Li 17%"}, {"frequency_cm-1": 236, "symmetry": "Ag", "relative_intensity": null, "raman_active": true, "kinetic_energy": "O 68%"}, {"frequency_cm-1": 238, "symmetry": "Au", "relative_intensity": 0, "raman_active": false, "kinetic_energy": "Ni 31%, O 27%, F 22%"}, {"frequency_cm-1": 250, "symmetry": "Ag", "relative_intensity": null, "raman_active": true, "kinetic_energy": "F 39%, O 30%, Li 29%"}, {"frequency_cm-1": 260, "symmetry": "Au", "relative_intensity": 9, "raman_active": false, "kinetic_energy": "Ni 58%, O 18%"}, {"frequency_cm-1": 286, "symmetry": "Au", "relative_intensity": 5, "raman_active": false, "kinetic_energy": "O 50%, Ni 24%, Li 21%"}, {"frequency_cm-1": 299, "symmetry": "Ag", "relative_intensity": null, "raman_active": true, "kinetic_energy": "O 39%, Li 35%, F 23%"}, {"frequency_cm-1": 299, "symmetry": "Au", "relative_intensity": 5, "raman_active": false, "kinetic_energy": "O 55%, Ni 33%", "motion": "stretches Ni–O"}, {"frequency_cm-1": 339, "symmetry": "Au", "relative_intensity": 24, "raman_active": false, "kinetic_energy": "Li 56%, Ni 25%"}, {"frequency_cm-1": 363, "symmetry": "Ag", "relative_intensity": null, "raman_active": true, "kinetic_energy": "Li 56%, F 24%, O 17%"}, {"frequency_cm-1": 391, "symmetry": "Au", "relative_intensity": 3, "raman_active": false, "kinetic_energy": "F 43%, Ni 34%, Li 15%", "motion": "stretches Ni–F"}, {"frequency_cm-1": 439, "symmetry": "Ag", "relative_intensity": null, "raman_active": true, "kinetic_energy": "O 82%", "motion": "bends SO₄ groups"}, {"frequency_cm-1": 458, "symmetry": "Ag", "relative_intensity": null, "raman_active": true, "kinetic_energy": "F 73%, O 17%", "motion": "stretches Ni–F"}, {"frequency_cm-1": 462, "symmetry": "Au", "relative_intensity": 0, "raman_active": false, "kinetic_energy": "O 91%", "motion": "bends SO₄ groups"}, {"frequency_cm-1": 478, "symmetry": "Au", "relative_intensity": 24, "raman_active": false, "kinetic_energy": "F 62%, Ni 17%, Li 16%", "motion": "stretches Ni–F"}, {"frequency_cm-1": 479, "symmetry": "Ag", "relative_intensity": null, "raman_active": true, "kinetic_energy": "O 94%", "motion": "bends SO₄ groups"}, {"frequency_cm-1": 496, "symmetry": "Au", "relative_intensity": 3, "raman_active": false, "kinetic_energy": "O 92%", "motion": "bends SO₄ groups"}, {"frequency_cm-1": 535, "symmetry": "Ag", "relative_intensity": null, "raman_active": true, "kinetic_energy": "Li 64%, F 22%"}, {"frequency_cm-1": 542, "symmetry": "Au", "relative_intensity": 31, "raman_active": false, "kinetic_energy": "Li 64%, F 26%"}, {"frequency_cm-1": 613, "symmetry": "Au", "relative_intensity": 9, "raman_active": false, "kinetic_energy": "O 73%, S 23%", "motion": "bends SO₄ groups"}, {"frequency_cm-1": 619, "symmetry": "Au", "relative_intensity": 4, "raman_active": false, "kinetic_energy": "O 76%, S 20%", "motion": "bends SO₄ groups"}, {"frequency_cm-1": 622, "symmetry": "Ag", "relative_intensity": null, "raman_active": true, "kinetic_energy": "O 74%, S 20%", "motion": "bends SO₄ groups"}, {"frequency_cm-1": 633, "symmetry": "Ag", "relative_intensity": null, "raman_active": true, "kinetic_energy": "O 78%, S 19%", "motion": "bends SO₄ groups"}, {"frequency_cm-1": 644, "symmetry": "Au", "relative_intensity": 5, "raman_active": false, "kinetic_energy": "O 76%, S 21%", "motion": "bends SO₄ groups"}, {"frequency_cm-1": 648, "symmetry": "Ag", "relative_intensity": null, "raman_active": true, "kinetic_energy": "O 76%, S 20%", "motion": "bends SO₄ groups"}, {"frequency_cm-1": 995, "symmetry": "Au", "relative_intensity": 6, "raman_active": false, "kinetic_energy": "O 97%", "motion": "stretches S–O symmetrically"}, {"frequency_cm-1": 1000, "symmetry": "Ag", "relative_intensity": null, "raman_active": true, "kinetic_energy": "O 98%", "motion": "stretches S–O symmetrically"}, {"frequency_cm-1": 1063, "symmetry": "Ag", "relative_intensity": null, "raman_active": true, "kinetic_energy": "O 56%, S 44%", "motion": "stretches S–O antisymmetrically"}, {"frequency_cm-1": 1083, "symmetry": "Au", "relative_intensity": 92, "raman_active": false, "kinetic_energy": "O 56%, S 44%", "motion": "stretches S–O antisymmetrically"}, {"frequency_cm-1": 1095, "symmetry": "Au", "relative_intensity": 82, "raman_active": false, "kinetic_energy": "O 56%, S 44%", "motion": "stretches S–O antisymmetrically"}, {"frequency_cm-1": 1104, "symmetry": "Ag", "relative_intensity": null, "raman_active": true, "kinetic_energy": "O 56%, S 44%", "motion": "stretches S–O antisymmetrically"}, {"frequency_cm-1": 1144, "symmetry": "Au", "relative_intensity": 100, "raman_active": false, "kinetic_energy": "O 59%, S 41%", "motion": "stretches S–O antisymmetrically"}, {"frequency_cm-1": 1183, "symmetry": "Ag", "relative_intensity": null, "raman_active": true, "kinetic_energy": "O 56%, S 43%", "motion": "stretches S–O antisymmetrically"}]}, "structure": {"cell": {"a": 5.122, "b": 5.377, "c": 7.135, "alpha": 106.87, "beta": 107.74, "gamma": 98.75}, "sites": [["Li", "2i", 0.2793, 0.6451, 0.2957], ["Ni", "1a", 0, 0, 0], ["Ni", "1b", 0, 0, 0.5], ["S", "2i", 0.3239, 0.6456, 0.7531], ["O", "2i", 0.0921, 0.6507, 0.8373], ["O", "2i", 0.2849, 0.7875, 0.6006], ["O", "2i", 0.3167, 0.3619, 0.6419], ["O", "2i", 0.3977, 0.2353, 0.0746], ["F", "2i", 0.1238, 0.917, 0.2583]], "relaxed_in": "r²SCAN+U (U = 2.4 eV on Ni)", "starting_structure": "a calculated one from the Open Quantum Materials Database"}, "ground_state": {"method": "r²SCAN+U", "program": "dft", "energy_above_hull_meV_per_atom": 1, "magnetic_order": "antiferromagnetic"}, "notes_on_the_results": {"notes": ["The second strongest line, at 1083 cm⁻¹, is 92% as strong as the strongest, so a small error could make them change places.", "The Born charges, as means over directions and each element's atoms, are 1.13 for Li, 2.26 for Ni, 3.68 for S, −1.50 for O and −1.09 for F. A line's dipole needn't follow from the mean Born charges, since their principal values run from 1.83 to 2.72 for Ni, from −2.59 to −0.88 for O and from −1.59 to −0.72 for F."]}, "run_times": {"this_property": ["r²SCAN+U finite-difference Γ-point phonons with their ground state (32 atoms, 30 k-points, spin-polarised): 11 min on 16 vCPUs (AMD EPYC).", "r²SCAN+U single point with Berry-phase polarisation, 49 runs (32 atoms, 60 k-points, spin-polarised): 15 to 51 s each on 16 vCPUs (AMD EPYC), summing to 31 min.", "HSE06 single point (32 atoms, 12 k-points, spin-polarised): 30 s on 16 vCPUs (AMD EPYC).", "HSE06 DFPT permittivity and Born charges with their ground state (32 atoms, 12 k-points, further k-points of its own for the field's response, spin-polarised): 4.6 min on 32 vCPUs (AMD EPYC).", "Together these used 14 vCPU-hours."]}}